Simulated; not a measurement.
{"formula": "MnTiO4", "space_group": "P2/c", "property": "Bader charges", "method": {"name": "r²SCAN+U (U = 1.7 eV on Mn and 1.4 eV on Ti), with Bader's analysis of the density", "program": "our DFT code", "known_error": "In our tests on over 100 crystals, our DFT code's and VASP's mean charges of an element differed by 0.01 e in the median, and by about 0.3 e at most, in perchlorates, where our DFT code's match a calculation with all the electrons."}, "notes": ["Sites are numbered by element in the order of the structure's list, and are given only where an element's atoms differ by 0.05 e or more.", "A Bader charge is not an oxidation state: in a salt it's usually smaller, and in an alloy it also counts how the atoms share the space.", "Our own script averages the atoms' charges, and gives any maximum of the density on a bond between two like atoms of a non-metal or metalloid to those atoms.", "The remaining notes are on the crystal's structure and ground state.", "In our tests on oxides, the gap in r²SCAN with a U missed measured ones by 0.5 eV on average, and was about as often too wide as too narrow.", "r²SCAN+U can choose the wrong magnetic order, or give one to a crystal that really has none."], "values": {"mean_charges_e": {"Mn": 2.06, "Ti": 2.41, "O": -1.12}, "charges_of_unlike_sites_e": {"O1": -1.09, "O2": -1.14}, "mean_basin_volumes_Å3": {"Mn": 6.6, "Ti": 6.8, "O": 11.2}}, "structure": {"cell": {"a": 4.419, "b": 5.4, "c": 4.886, "beta": 91.41}, "sites": [["Mn", "2e", 0, 0.1435, 0.25], ["Ti", "2f", 0.5, 0.6567, 0.25], ["O", "4g", 0.2254, 0.1125, 0.9263], ["O", "4g", 0.2655, 0.3798, 0.4143]], "relaxed_in": "r²SCAN+U (U = 1.7 eV on Mn and 1.4 eV on Ti)", "starting_structure": "a calculated one from the Alexandria database"}, "ground_state": {"method": "r²SCAN+U", "program": "our DFT code", "energy_above_hull_meV_per_atom": 28, "magnetic_order": "antiferromagnetic"}, "notes_on_the_results": {"notes": ["The remaining notes are on the crystal's structure and ground state.", "Another structure of this formula, one from Alexandria in space group P2_1/c, lies 9 meV per atom below the crystal."]}, "run_times": {"this_property": ["Our DFT code, r²SCAN+U single point with Bader charges (24 atoms, 180 k-points, spin-polarised): 34 s on 16 vCPUs (AMD EPYC)."]}}